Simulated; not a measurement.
{"formula": "C14H18O12S2Zn", "space_group": "P-1", "property": "surface energy and band edges", "of": {"face": "(1 0 -1)", "termination": "O (out of CH2O2S), with H2O (out of H4O) at 0.22 Å, 2 H (out of H4O) at 0.94 Å, CH2OS (out of CH2O2S) at 1.25 Å and C at 1.77 Å beneath it as cut"}, "method": {"name": "r²SCAN+rVV10 on a slab, with HSE06 for the band edges that are marked so", "program": "dft", "known_error": "In our tests on ten faces, ionisation energies were on average 0.4 eV off in HSE06 and 0.8 in r²SCAN, and up to 1.1 and 1.7 too low (MgO), and seven faces' affinities 0.3 and 0.4 eV off on average, and up to 0.9 and 1.2; the surface energy is untested."}, "notes": ["The band edges are the crystal's own, and leave out the face's states in the gap.", "Layers, chains or molecules can stay where the learned potential left them, with forces under the limit, so the outer atoms' moves are unsure.", "The cut isn't flat, but goes round some atoms.", "The slab is bare and stoichiometric. A learned potential (PET-OMat) chose its cut and starting positions, from which r²SCAN+rVV10 relaxed it, with its middle held. A reconstruction may have been missed.", "The remaining notes are on the crystal's structure and ground state.", "The gap in r²SCAN+rVV10 is typically 20 to 30% too narrow, by our tests."], "caution": "Some of these results are doubtful; see the notes after them.", "values": {"surface_energy_J_per_m2": 0.27, "ionisation_energy_eV": 6.72, "electron_affinity_eV": 4.05, "ionisation_energy_hse06_eV": 7.42, "electron_affinity_hse06_eV": 3.72, "gap_at_face_eV": 2.04, "filled_surface_states_above_valence_top_eV": 0.64, "tensile_surface_stress_averaged_over_directions_N_per_m": 0.4, "outer_atoms_move_out_from_slab_middle_A": {"O": 0.01}}, "structure": {"cell": {"a": 5.356, "b": 6.85, "c": 11.995, "alpha": 90.8, "beta": 95.89, "gamma": 101.68}, "sites": [["Zn", "1a", 0, 0, 0], ["H", "2i", 0.0357, 0.6597, 0.9028], ["H", "2i", 0.0954, 0.0227, 0.676], ["H", "2i", 0.0988, 0.6086, 0.4556], ["H", "2i", 0.1062, 0.7087, 0.2578], ["H", "2i", 0.1036, 0.133, 0.478], ["H", "2i", 0.1682, 0.2636, 0.18], ["H", "2i", 0.3015, 0.3962, 0.8868], ["H", "2i", 0.3098, 0.5836, 0.7393], ["H", "2i", 0.4776, 0.6091, 0.9079], ["C", "2i", 0.2705, 0.1048, 0.6466], ["C", "2i", 0.2751, 0.689, 0.4275], ["C", "2i", 0.2779, 0.7441, 0.3166], ["C", "2i", 0.2745, 0.1629, 0.5368], ["C", "2i", 0.4925, 0.3025, 0.3772], ["C", "2i", 0.4984, 0.7386, 0.5017], ["C", "2i", 0.4958, 0.1514, 0.7191], ["O", "2i", 0.1035, 0.2669, 0.1004], ["O", "2i", 0.2495, 0.8496, 0.0862], ["O", "2i", 0.2882, 0.6069, 0.6561], ["O", "2i", 0.2837, 0.1481, 0.9024], ["O", "2i", 0.2936, 0.2506, 0.314], ["O", "2i", 0.3125, 0.5397, 0.8717], ["S", "2i", 0.4889, 0.0512, 0.8567]], "relaxed_in": "r²SCAN+rVV10", "starting_structure": "a measured one from the Crystallography Open Database", "slab": {"atoms": 235, "thickness_A": 24.9, "surface_cell": {"a": 6.85, "b": 12.62, "gamma": 95.7}}}, "ground_state": {"method": "r²SCAN+rVV10", "program": "dft", "energy_above_hull_meV_per_atom": 162, "magnetic_order": "none"}, "notes_on_the_results": {"notes": ["The surface stress isn't converged with thickness: a thinner slab gives 0.1 N/m.", "The cut breaks 2.3 Zn–O (2.12 Å) bonds per nm², besides 2.3 H···O (1.90 Å) hydrogen bonds, for the two new faces together.", "The remaining notes are on the crystal's structure and ground state.", "Its volume ends 5% smaller than in the measured structure from which it began. The calculation leaves out thermal and zero-point expansion."]}, "run_times": {"this_property": ["The learned potential PET-OMat, first guess at the structure, which DFT may not use (47 atoms): 25 s on 4 vCPUs (Intel Xeon).", "The learned potential PET-OMat, screening and relaxations of candidate slabs, 5 runs: from 13 s (at most 128 atoms) to 20 min (at most 200 atoms, 9 faces) on 16 vCPUs, summing to 53 min.", "r²SCAN+rVV10 relaxation in a fixed cell, 8 runs (cell with vacuum): from 25 s (94 atoms, 6 k-points, 8 steps) to 3.0 min (141 atoms, 6 k-points, 12 steps) on 16 vCPUs, summing to 15 min.", "r²SCAN+rVV10 single point, 15 runs: from 8 s (47 atoms, 30 k-points) to 95 s (282 atoms, 4 k-points, cell with vacuum) on 16 vCPUs, summing to 8.4 min.", "r²SCAN+rVV10 single point with band energies, 6 runs: from 7 s (47 atoms, 18 k-points, bands at 1 k-point) to 6.8 min (282 atoms, 4 k-points, bands at 14 k-points, cell with vacuum) on 16 vCPUs, summing to 12 min.", "HSE06 single point with band energies (47 atoms, 30 k-points, bands at 3 k-points): 24 s on 32 vCPUs (Intel Xeon).", "HSE06 single point, 4 runs (cell with vacuum): from 45 s (141 atoms, 2 k-points) to 4.8 min (188 atoms, 3 k-points) on 16 vCPUs, summing to 12 min.", "Together these used 27 vCPU-hours.", "These runs were for 4 cuts of its faces together."]}}